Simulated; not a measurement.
{"material": "amorphous SiO₂/largely crystalline HfO₂ with an oxide layer of 75% P and 25% Ta", "family": "dipole layers between amorphous silica and largely crystalline hafnia", "design": {"dopant": "Ta", "codopant": "P", "share": 75}, "added_cations_1e14_per_cm2": {"P": 5.44, "Ta": 1.81}, "method": "Learned potentials made this structure. NEP89 quenched the two films, and PET-MAD relaxed them, and then, with every mass set to 25 u, melted the middle of the stack at 5000 K, held it at 3200 K for 4.5 ps, cooled it to 1400 K in 9 ps and then to 100 K, and relaxed it. r²SCAN at 500 eV (PAW, Γ point, dipole correction) then relaxed it for up to 12 steps, towards 0.12 eV/Å. Atoms tagged 0 stayed where the potentials put them, and those tagged 2 moved as one body. The undoped stacks' and crystalline oxides' values were calculated beforehand in the DFT code, with the same PAW files. A threshold shift is the vacuum step of a blank, which is the same stack with a layer of HfO₂, less this stack's. In trials with P alone, no chain of bonds joined the silica to the hafnia in 3 of 16 cells. The shift of such a cell is that of two separate faces with the oxide between them, and not of a bonded gate stack.", "check_against_measurements": "This method missed its check: for six elements, differences between mean shifts were 0.32 V off, where 0.25 was allowed and predicting no change gives 0.44. That supports a large change's direction, and not its size. The other quantities are unchecked.", "limits": "There is no silicon channel, gate metal or fixed charge, and the layer was put at the interface by hand. The potentials have no explicit long-range electrostatics. PET-MAD's energies favour large dipoles more than r²SCAN's do, so it probably exaggerates differences between layers. The slab's free faces can set its gap. The melt's height is fixed by an assumed volume for each oxide, which the added thickness mostly repeats.", "note": "This is one small glass. Its step scatters from glass to glass by 0.6 to 1.2 V, depending on the layer, so only the mean of many is a prediction. A state's shares are as the DFT code divides it among the atoms, and another division would give other shares.", "zero_of_the_shifts": "The blank only adds HfO₂ to HfO₂, which should shift nothing, yet its vacuum step lies 0.26 ± 0.05 V from that of the stack with no layer, for an unknown cause. So the zero of these shifts is unsure by about that much, and those from the blank were mostly more negative than the measured ones.", "r2SCAN": {"vacuum_step_hafnia_less_silica_eV": 0.767, "slab_gap_eV": 3.061, "highest_filled_state_shares": {"O": 0.96, "Si": 0.0, "Hf": 0.04, "Ta": 0.0, "P": 0.0}, "lowest_empty_state_shares": {"O": 0.36, "Si": 0.02, "Hf": 0.03, "Ta": 0.58, "P": 0.02}, "threshold_shift_V": -2.132, "largest_force_left_eV_per_angstrom": 0.915, "dopants": {"P": {"effective_coordination_number": 3.89, "oxygen_bond_angstrom": 1.53, "share_of_its_oxygens_on_Si": 0.39, "share_of_its_oxygens_on_Hf": 0.39}, "Ta": {"effective_coordination_number": 4.6, "oxygen_bond_angstrom": 1.905, "share_of_its_oxygens_on_Si": 0.1, "share_of_its_oxygens_on_Hf": 0.7}}, "Si_O_Si_bridges": 42, "oxygens_on_one_Si": 12, "O_O_bonds": 0}, "structure_from_the_learned_potentials": {"cell_angstrom": [10.5, 10.5, 30.0], "elements": "O O O O O Si Si O Si Si Si Si O O O O O O Si O O O Si O Si Si O Si Si O O O O O O Si O O O O Si O O O O Si Si Si O O O Si Si Si O O O O O O O Si O O O Si O O Si Si O O Hf O O O Hf Hf O O O O Hf O O Hf O O Hf O Hf O O O Hf O O O O O Hf Hf O O O O O O O Hf O O O O O O O Hf Hf Hf Hf O O O O O Hf O O Hf Hf O O Hf Hf O O Hf Hf O Hf Hf O O Ta P O O O O Ta O P O O O O O O P P O O O O O O O O P P O", "tags": "0001110111010010110000111011001110100011000101001010110000100111100011111221121121211121112222111222211222222112111211222111222222121121121112211111111111111111111111111111", "positions_angstrom": [[0.65, 7.372, 8.575], [7.923, 1.244, 8.804], [8.606, 9.774, 5.791], [0.078, 1.289, 21.16], [3.337, 10.08, 10.347], [8.284, 6.46, 9.739], [7.054, 9.508, 6.233], [6.473, 8.248, 14.448], [8.016, 2.838, 9.178], [5.171, 3.448, 10.856], [3.577, 5.791, 7.166], [2.313, 7.246, 12.739], [9.646, 9.429, 8.098], [1.666, 3.479, 5.239], [8.963, 7.891, 10.094], [0.365, 2.667, 7.337], [1.311, 4.422, 10.404], [2.218, 0.597, 18.867], [6.63, 6.561, 6.969], [2.725, 1.775, 6.86], [2.504, 6.864, 6.566], [7.392, 6.573, 8.413], [1.31, 10.377, 13.016], [1.502, 0.723, 11.625], [6.29, 0.464, 13.3], [6.426, 0.661, 8.541], [5.802, 0.247, 9.929], [8.301, 5.422, 12.45], [10.016, 9.482, 6.53], [9.395, 3.806, 5.466], [9.528, 5.464, 9.462], [7.519, 5.886, 11.08], [1.771, 8.802, 12.808], [0.58, 0.2, 6.347], [5.096, 0.006, 12.345], [1.262, 1.297, 7.35], [8.175, 3.65, 7.779], [7.003, 2.709, 5.54], [6.582, 3.268, 10.008], [4.1, 4.567, 10.484], [0.353, 3.848, 6.19], [1.536, 0.612, 8.779], [5.041, 6.431, 7.257], [4.317, 2.068, 10.901], [3.737, 4.37, 6.42], [7.942, 7.457, 14.764], [5.783, 1.675, 5.849], [3.136, 2.977, 5.855], [9.249, 9.122, 20.652], [4.432, 2.27, 5.122], [10.426, 5.771, 15.514], [7.929, 3.869, 6.192], [2.687, 5.312, 10.198], [1.752, 10.446, 10.221], [6.676, 9.743, 7.806], [6.801, 7.912, 6.064], [5.627, 1.62, 7.483], [6.175, 0.134, 5.407], [8.33, 6.675, 13.427], [0.434, 5.36, 6.807], [0.163, 8.031, 6.114], [10.222, 8.493, 9.272], [0.704, 9.228, 10.303], [9.338, 3.043, 10.123], [3.582, 7.308, 13.786], [0.928, 6.899, 7.02], [2.892, 5.455, 8.597], [7.207, 5.324, 6.082], [4.561, 0.473, 10.884], [10.188, 4.403, 10.49], [0.39, 0.532, 16.526], [9.741, 4.849, 12.0], [1.326, 2.147, 15.673], [1.654, 10.49, 22.865], [10.398, 8.095, 24.875], [6.388, 6.451, 21.16], [6.855, 6.52, 17.95], [3.402, 1.407, 23.349], [8.238, 4.545, 18.076], [2.974, 5.001, 18.591], [6.903, 0.037, 24.82], [0.387, 5.826, 18.639], [10.4, 6.655, 23.352], [3.174, 1.368, 21.122], [0.067, 3.219, 16.918], [6.889, 3.112, 18.778], [5.15, 7.77, 23.062], [5.779, 0.156, 14.8], [1.262, 9.628, 17.692], [5.76, 4.91, 18.608], [5.151, 9.243, 24.45], [8.662, 5.242, 22.866], [3.401, 0.038, 24.822], [8.648, 7.768, 23.064], [2.947, 2.454, 19.476], [3.394, 3.916, 20.89], [8.102, 0.884, 20.59], [6.897, 8.096, 24.878], [5.15, 2.521, 23.058], [6.902, 5.286, 24.821], [5.151, 3.993, 24.449], [1.924, 5.359, 20.46], [1.17, 3.801, 14.415], [10.404, 5.287, 24.825], [3.401, 5.288, 24.823], [3.402, 8.098, 24.876], [8.662, 10.49, 22.866], [1.653, 5.24, 22.866], [10.403, 0.036, 24.823], [4.078, 4.317, 17.239], [9.078, 2.937, 19.785], [8.651, 2.519, 23.063], [3.59, 6.477, 21.064], [1.104, 3.515, 19.626], [7.651, 1.704, 17.613], [1.65, 7.768, 23.065], [4.745, 2.706, 18.464], [8.745, 0.126, 17.231], [3.399, 6.658, 23.351], [6.898, 6.657, 23.352], [1.651, 9.243, 24.451], [7.663, 9.771, 18.814], [6.477, 3.295, 20.687], [1.288, 8.752, 19.533], [5.156, 10.494, 22.865], [10.403, 2.846, 24.873], [8.651, 9.242, 24.451], [6.899, 2.847, 24.874], [1.654, 2.518, 23.062], [1.653, 3.992, 24.45], [10.047, 7.576, 19.516], [3.403, 2.846, 24.875], [3.621, 9.172, 20.949], [5.236, 4.799, 20.872], [6.9, 1.409, 23.35], [0.311, 6.519, 21.099], [9.946, 8.843, 17.711], [8.654, 3.992, 24.45], [5.173, 8.023, 20.647], [8.244, 6.987, 19.156], [2.059, 10.19, 20.799], [10.402, 1.405, 23.349], [5.152, 5.243, 22.864], [2.833, 2.774, 16.692], [10.098, 4.142, 18.398], [7.928, 9.773, 20.292], [2.235, 8.221, 16.598], [1.316, 6.157, 13.453], [8.725, 0.658, 15.078], [7.616, 4.242, 13.36], [3.533, 7.253, 15.7], [4.823, 6.171, 16.489], [8.928, 10.129, 14.014], [1.872, 0.738, 14.225], [7.096, 9.445, 16.52], [2.485, 5.549, 15.596], [4.654, 8.888, 16.03], [5.488, 7.725, 18.756], [9.026, 8.724, 14.663], [6.279, 3.501, 13.626], [9.501, 1.491, 20.12], [6.727, 9.319, 21.071], [2.594, 6.623, 11.234], [7.726, 6.714, 16.121], [9.943, 0.784, 18.86], [7.712, 10.185, 13.01], [5.672, 3.685, 14.95], [6.666, 2.024, 13.242], [5.401, 3.926, 12.423], [1.109, 5.298, 14.789], [6.01, 9.297, 15.523], [10.146, 10.307, 13.125]]}, "structure_after_r2SCAN": {"cell_angstrom": [10.5, 10.5, 30.0], "elements": "O O O O O Si Si O Si Si Si Si O O O O O O Si O O O Si O Si Si O Si Si O O O O O O Si O O O O Si O O O O Si Si Si O O O Si Si Si O O O O O O O Si O O O Si O O Si Si O O Hf O O O Hf Hf O O O O Hf O O Hf O O Hf O Hf O O O Hf O O O O O Hf Hf O O O O O O O Hf O O O O O O O Hf Hf Hf Hf O O O O O Hf O O Hf Hf O O Hf Hf O O Hf Hf O Hf Hf O O Ta P O O O O Ta O P O O O O O O P P O O O O O O O O P P O", "tags": "0001110111010010110000111011001110100011000101001010110000100111100011111221121121211121112222111222211222222112111211222111222222121121121112211111111111111111111111111111", "positions_angstrom": [[0.65, 7.372, 8.575], [7.923, 1.244, 8.804], [8.606, 9.774, 5.791], [0.384, 1.0, 21.231], [3.338, 10.025, 10.318], [8.316, 6.395, 9.711], [7.054, 9.508, 6.233], [6.624, 7.987, 14.529], [8.017, 2.828, 9.182], [5.184, 3.334, 10.901], [3.577, 5.791, 7.166], [2.377, 7.192, 12.704], [9.646, 9.429, 8.098], [1.666, 3.479, 5.239], [8.965, 7.837, 10.089], [0.365, 2.667, 7.337], [1.362, 4.374, 10.361], [2.469, 0.496, 19.003], [6.63, 6.561, 6.969], [2.725, 1.775, 6.86], [2.504, 6.864, 6.566], [7.392, 6.573, 8.413], [1.342, 10.302, 12.968], [1.488, 0.697, 11.595], [6.325, 0.166, 13.321], [6.426, 0.661, 8.541], [5.808, 0.208, 9.913], [8.3, 5.207, 12.361], [10.016, 9.482, 6.53], [9.395, 3.806, 5.466], [9.589, 5.444, 9.39], [7.549, 5.707, 10.976], [1.912, 8.77, 12.717], [0.58, 0.2, 6.347], [5.143, -0.252, 12.314], [1.262, 1.297, 7.35], [8.175, 3.65, 7.779], [7.003, 2.709, 5.54], [6.574, 3.181, 10.006], [4.127, 4.444, 10.465], [0.353, 3.848, 6.19], [1.536, 0.612, 8.779], [5.041, 6.431, 7.257], [4.343, 1.947, 10.992], [3.737, 4.37, 6.42], [8.07, 7.106, 14.784], [5.783, 1.675, 5.849], [3.136, 2.977, 5.855], [9.564, 8.866, 20.701], [4.432, 2.27, 5.122], [10.023, 5.722, 14.991], [7.929, 3.869, 6.192], [2.746, 5.256, 10.199], [1.76, 10.418, 10.211], [6.676, 9.743, 7.806], [6.801, 7.912, 6.064], [5.627, 1.62, 7.483], [6.175, 0.134, 5.407], [8.027, 6.365, 13.372], [0.434, 5.36, 6.807], [0.163, 8.031, 6.114], [10.208, 8.478, 9.276], [0.7, 9.211, 10.284], [9.366, 3.034, 10.077], [3.572, 7.167, 13.815], [0.928, 6.899, 7.02], [2.892, 5.455, 8.597], [7.207, 5.324, 6.082], [4.586, 0.35, 10.914], [10.242, 4.384, 10.428], [0.607, 0.516, 16.544], [9.804, 4.837, 11.924], [1.459, 2.139, 15.616], [2.024, 10.19, 22.966], [10.768, 7.795, 24.976], [6.726, 6.142, 21.207], [7.233, 6.227, 18.115], [3.771, 1.106, 23.45], [8.556, 4.32, 18.264], [3.25, 4.411, 18.772], [7.273, -0.263, 24.921], [0.695, 5.623, 18.676], [10.769, 6.355, 23.453], [3.559, 1.074, 21.25], [0.408, 3.188, 17.038], [7.201, 2.84, 18.877], [5.52, 7.47, 23.162], [5.836, -0.168, 14.815], [1.44, 9.647, 17.791], [6.065, 4.589, 18.593], [5.521, 8.943, 24.551], [9.032, 4.941, 22.967], [3.77, -0.263, 24.922], [9.017, 7.467, 23.165], [3.281, 2.249, 19.681], [3.726, 3.622, 21.15], [8.401, 0.59, 20.685], [7.267, 7.796, 24.979], [5.52, 2.221, 23.159], [7.272, 4.986, 24.922], [5.521, 3.692, 24.55], [2.241, 5.047, 20.733], [1.087, 3.824, 14.375], [10.773, 4.986, 24.926], [3.771, 4.988, 24.924], [3.771, 7.797, 24.977], [9.032, 10.19, 22.967], [2.023, 4.94, 22.967], [10.773, -0.265, 24.924], [4.378, 3.939, 17.343], [9.338, 2.646, 19.897], [9.021, 2.218, 23.164], [3.939, 6.181, 21.141], [1.34, 3.295, 19.897], [7.932, 1.484, 17.641], [2.02, 7.468, 23.166], [5.021, 2.341, 18.546], [8.926, -0.135, 17.265], [3.769, 6.357, 23.451], [7.268, 6.357, 23.453], [2.021, 8.942, 24.552], [7.914, 9.528, 18.891], [6.764, 3.011, 20.766], [1.568, 8.624, 19.572], [5.525, 10.194, 22.966], [10.772, 2.545, 24.974], [9.021, 8.941, 24.552], [7.269, 2.547, 24.975], [2.023, 2.218, 23.162], [2.023, 3.691, 24.551], [10.436, 7.368, 19.574], [3.773, 2.546, 24.976], [3.929, 8.872, 20.98], [5.554, 4.517, 21.001], [7.27, 1.108, 23.451], [0.661, 6.282, 21.185], [10.195, 8.689, 17.74], [9.024, 3.692, 24.551], [5.5, 7.73, 20.731], [8.622, 6.79, 19.248], [2.404, 9.952, 20.899], [10.772, 1.105, 23.45], [5.522, 4.942, 22.965], [3.139, 2.656, 16.381], [10.429, 3.935, 18.606], [8.23, 9.491, 20.36], [2.372, 8.26, 16.665], [1.254, 6.138, 13.247], [8.865, 0.285, 15.093], [7.786, 3.831, 13.076], [3.456, 7.086, 15.743], [4.558, 5.806, 16.478], [9.009, 9.807, 13.974], [1.875, 0.711, 14.143], [7.224, 9.249, 16.576], [1.993, 5.802, 15.553], [4.804, 8.553, 16.145], [5.791, 7.376, 18.844], [9.154, 8.362, 14.51], [6.431, 3.252, 13.568], [9.794, 1.206, 20.206], [7.051, 9.011, 21.152], [2.716, 6.573, 11.198], [7.81, 6.488, 16.21], [10.204, 0.53, 18.913], [7.763, 9.923, 13.007], [6.012, 3.518, 14.941], [6.625, 1.743, 13.198], [5.457, 3.777, 12.464], [0.875, 5.333, 14.583], [6.13, 8.996, 15.602], [10.198, 10.062, 13.054]]}, "run_times": ["melt and quench of 2 cells with the learned potential PET-MAD, 64 runs (172 atoms): 2,113 to 5,304 s each on 4 vCPUs (AMD EPYC, Intel Xeon).", "r²SCAN relaxation, 128 runs (172 atoms): 117 to 1,075 s each on 16 vCPUs (AMD EPYC, Intel Xeon).", "HSE06 single point, 4 runs (172 atoms): 440 to 732 s each on 16 vCPUs (AMD EPYC, Intel Xeon)."]}